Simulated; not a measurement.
{"formula": "CaCo(SeO4)2", "space_group": "R-3", "property": "electric field gradients and quadrupole couplings", "method": {"name": "r²SCAN+U (U = 2.3 eV on Co)", "program": "dft", "known_error": "In our tests on 74 crystals, none a known magnet or with a U, 83 quadrupole couplings lay typically 10% from the measured ones, but small ones can be far off, and in four salts with nearly degenerate d orbitals Fe's Mössbauer splittings were mostly 1.6 to 3 times too large."}, "notes": ["The gradients are for atoms at rest. Vzz is the tensor's principal value of largest size. A coupling is the size of eQVzz/h, for the isotope's tabulated quadrupole moment Q (Stone, IAEA, INDC(NDS)-0833, 2021). A site's number counts its element's sites in the structure's order.", "The gradients are those of the magnetic state, whose order, uneven filling of the orbitals or slight distortion can give a site a gradient or an asymmetry that the structure's symmetry forbids. Where it makes a site's atoms differ, the largest is given. An NQR line leaves out the hyperfine field of that order, which would split it.", "The remaining notes are on the crystal's structure and ground state.", "In our tests on oxides, the gap in r²SCAN with a U missed measured ones by 0.5 eV on average, and was about as often too wide as too narrow.", "r²SCAN+U can choose the wrong magnetic order, or give one to a crystal that really has none."], "caution": "The crystal's structure or ground state is in some doubt; see the notes after the results.", "structure": {"cell": {"a": 4.906, "c": 21.037}, "sites": [["Ca", "3a", 0, 0, 0], ["Co", "3b", 0, 0, 0.5], ["Se", "6c", 0, 0, 0.2476], ["O", "6c", 0, 0, 0.3258], ["O", "18f", 0.009, 0.3277, 0.7742]], "relaxed_in": "r²SCAN+U (U = 2.3 eV on Co)", "starting_structure": "a calculated one from the Alexandria database"}, "values": {"sites": {"Ca": {"Vzz_1e21_V_per_m2": -0.22, "asymmetry": 0.0, "isotope": "43Ca", "quadrupole_coupling_size_MHz": 0.215, "highest_NQR_line_MHz": 0.046}, "Co": {"Vzz_1e21_V_per_m2": 9.43, "asymmetry": 0.0, "Vzz_axis": "along c", "isotope": "59Co", "quadrupole_coupling_size_MHz": 95.8, "highest_NQR_line_MHz": 20.5}, "Se": {"Vzz_1e21_V_per_m2": -1.41, "asymmetry": 0.0}, "O1": {"Vzz_1e21_V_per_m2": 15.9, "asymmetry": 0.0, "isotope": "17O", "quadrupole_coupling_size_MHz": 9.86, "highest_NQR_line_MHz": 2.96}, "O2": {"Vzz_1e21_V_per_m2": 17.2, "asymmetry": 0.32, "isotope": "17O", "quadrupole_coupling_size_MHz": 10.6, "highest_NQR_line_MHz": 3.13}}}, "ground_state": {"method": "r²SCAN+U", "program": "dft", "energy_above_hull_meV_per_atom": 94, "magnetic_order": "ferromagnetic", "kind_of_order_is_decided_in_this_method": false}, "notes_on_the_results": {"notes": ["By Löwdin's projections, Co's d orbitals hold 7.19 electrons, and dxy + dx²−y² − (dxz + dyz)/2 − dz² is +0.39, with z along the axis of Vzz. These counts move charge from anions to cations, so they compare only between sites with like neighbours, and to about 0.03 electron. A positive imbalance makes Vzz more positive, but uneven p orbitals, which aren't counted, often outweigh it.", "The remaining notes are on the crystal's structure and ground state.", "The magnetic order is undecided, since the lowest states are too close to rank with confidence.", "The electrons with a U may settle in several states, and this is the lowest that a search found in this cell."]}, "run_times": {"this_property": ["r²SCAN+U single point with electric field gradients (12 atoms, 256 k-points, spin-polarised): 11 s on 16 vCPUs (AMD EPYC).", "r²SCAN+U single point (12 atoms, 256 k-points, spin-polarised): 15 s on 16 vCPUs (AMD EPYC).", "Together these used 6.9 vCPU-minutes."]}}